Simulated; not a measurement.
{"reaction": "[Ce(H₂O)₈]³⁺ + H₂NSO₃⁻ ⇌ [Ce(H₂NSO₃)(H₂O)₈]²⁺", "what": "Binding of H₂NSO₃⁻, to give Ce(III) with 1 × sulfamate, at a net charge of +2", "ligand": {"name": "sulfamate", "as_a_neutral_molecule": "H₃NSO₃", "SMILES_without_its_movable_protons,_and_with_its_donors_numbered": "[O-:1]S([NH2:4])(=[O:2])=[O:3]"}, "about": "An equilibrium in water at 25 °C and infinite dilution, of the sort that decides what wet etches, cleans and polishes dissolve and keep in solution. A complex here has one central atom, and is given in its lowest form found, with whatever number of bound waters that has. Ions and ligands are crossed to fill series, so many of these species would really precipitate, polymerise or react further, or form too slowly to be seen, and none of that is considered.", "series": ["Binding of H₂NSO₃⁻, to give M(III) with 1 × sulfamate, at a net charge of +2", "Binding of L, with a charge of −1, to give Ce(III) with 1 × L, at a net charge of +2", "Binding of H₂NSO₃⁻, to give Ce(III) with n × sulfamate, at a net charge of +3 − n"], "method": {"solvent": "There are two models of the water, both inside a continuum. The fuller one gives each solute 12 explicit outer waters, beyond any that are bound to its centre. The other has no outer waters. The continuum has no hydrogen bonds, and hydrates small or highly charged ions too weakly, so without outer waters a reaction that neutralises charge is often too favourable by many powers of ten.", "structures": "The learned potential OrbMol-v2, with a cheap continuum and corrections from DFT, searched the number of bound waters, the donors, the protons' places, the shape and the conformation. The lowest forms were then relaxed in B3LYP-D4 by PySCF, in C-PCM water with SMD's radii, with def2-SVP on H to F, def2-TZVP on heavier atoms (less the main groups' f functions), and diffuse functions on N, chalcogens and halogens. They were ranked by their free energy in ωB97M-V, the main method, less 8 kJ/mol for each bound water, which is our estimate of its gain from outer waters. The lowest was given outer waters, as were any close second and any likely form with one or two more bound waters, which may last only among outer ones. The lowest of those was then taken, by that method and the potential's vibrations, or by DFT's own where those were in doubt. It's used in every method. The model with no outer waters uses the form from which that cluster was begun, which needn't be its own lowest. Except under its clusters, a species is described below as it is with no outer waters.", "outer_waters": "The learned potential searched about 250 arrangements of the outer waters on that form, and B3LYP-D4 relaxed the whole of the likeliest cluster in which the solute keeps its protons and ligands. Its vibrations are from one-sided differences of DFT's forces, less the potential's estimate of their anharmonic error. A solute X has the chemical potential of X(H₂O)₁₂, less that of (H₂O)₁₂ at a twelfth of the liquid's concentration. One minimum so stands for the liquid's many arrangements. Bound waters may come off as it relaxes, which leaves more than 12 outer ones, and those further ones are subtracted at water's own chemical potential. The solute's conformation isn't searched again among the waters, so it may keep an inner hydrogen bond that they would really open. A free ligand, or an ion with only water's ligands, usually has the mean of two or three independent searches. Any CCSD(T) value with outer waters is ωB97M-V's, plus what CCSD(T) changes in the reaction without them, in which each proton is for this counted as H₃O⁺ less H₂O. There is none if a species has another form among the waters.", "free_energies": "All methods share the terms for nuclear motion: a rigid rotor with B3LYP-D4's unscaled harmonic vibrations, from differences of its forces, with Grimme's free-rotor entropy for modes under about 100 cm⁻¹. Small imaginary wavenumbers, which waters' nearly free turns often give, count as real. The terms include the spin's multiplicity and the symmetry number, which for a complex and its clusters is that of its donors on the nearest ideal polyhedron, halved if it's chiral and its ligand isn't. A linear complex has the whole molecule's, if that is larger. Other forms, conformers and orbital degeneracy aren't counted. Solutes are at 1 mol/L, and water is the pure liquid.", "stand_ins": "So it searched again, with a closed-shell element standing in for the centre, for the forms and outer waters of [Ce(H₂O)₈]³⁺, and for the forms and outer waters of [Ce(H₂NSO₃)(H₂O)₈]²⁺. DFT relaxed both results with the real element, and the second was taken if it was clearly lower or a new form.", "energies": "Final energies are single points by PySCF, in the def2-TZVPD basis with density fitting, in SMD's continuum of water at 25 °C, with SMD18's radii for Br and I and at least 2 Å for each metal. Elements past Kr have def2's scalar-relativistic core potentials, and there is no other relativity, no spin–orbit coupling and no counterpoise correction. The second continuum is C-PCM, with 1.2 times the van der Waals radii (1.32 Å for H, and at least 2.4 Å for metals) and no surface tensions. The values in a vacuum are on the same structures. There most ions with two or more negative charges don't bind their last electrons, which only the basis holds in. Ce has def2-TZVP, with no diffuse functions. Open shells are unrestricted. Several fillings of the centre's open shell were tried where its levels lie close. ", "water": "With outer waters, a water molecule's chemical potential is the step from (H₂O)₁₂ to (H₂O)₁₃, by the means of about 16 searches of each. Without them, it's that of one molecule in the continuum, at 55.34 mol/L.", "properties": "Charges, spins and Wiberg's bond orders are of ωB97M-V's orbitals in SMD, in intrinsic atomic orbitals that are built on the free atoms' Hartree–Fock orbitals. The frontier levels are that calculation's too, where the lowest empty one is often a diffuse state, and the dipole is about the centre of mass.", "tests": "Of 464 species that were searched again with twice the starts, 13 came out over 14 kJ/mol lower with outer waters, which is 2.5 powers of ten in a constant, and 13 as much higher. The largest fall was 25 kJ/mol. Of 925 searches of outer waters on ions that had several, 1 ended over 25 kJ/mol above their middle one, or the lower of two. Such a stray is left out, but wouldn't be noticed in a complex with a ligand, which nearly always has only one. In 189 reactions with no outer waters, ωB97M-V/def2-QZVPPD was 2.9 kJ/mol from the main method on average (4.2% of their free energies' mean size). In 189 reactions with no outer waters, ωB97M-V by Psi4 was 0.9 kJ/mol from the main method on average (1.3% of their free energies' mean size).", "runs": "The runs below include those on rival forms, whose warnings needn't apply to the forms that are used."}, "results": [{"model": "with 12 outer waters", "equation": "[Ce(H₂O)₈]³⁺ + H₂NSO₃⁻ ⇌ [Ce(H₂NSO₃)(H₂O)₈]²⁺", "known_error": "Against 553 binding constants that were measured, or follow from measured constants, ωB97M-V's values with 12 outer waters were 2.5 powers of ten off on average (50% of their mean size), with a mean error of +1.8. The other methods' average misses were: PBE0-D3(BJ) 3.3, r²SCAN-D4 2.9, CCSD(T) 2.5 (on 131). Between like-charged cases that differ only in the ion or the ligand, the 2741 changes were off by 67% of their measured mean size, and 92% of the 1754 of a power of ten or more had the right sign. Within one oxidation state, the 2708 changes were off by 67% of their measured mean size, and 92% of the 1736 of a power of ten or more had the right sign. The check of ωB97M-V, whose marks were 2 powers of ten, 50% and 85%, was missed. For the 270 with a ligand that we class, like this one, as binding by one donor, the mean error was +0.3, with a standard deviation of 1.9. For the 51 with this case's charges, the mean error was +0.3, with a standard deviation of 2.1. For the 12 with this ion, the mean error was +1.8, with a standard deviation of 2.0. Too few have this ligand to give an error for those.", "scatter": "Independent searches of one solute's outer waters scatter by about 6 kJ/mol, which here is a standard deviation of about 1.4 in the value.", "log₁₀ K of binding": {"ωB97M-V": 4.0, "PBE0-D3(BJ)": 1.8, "r²SCAN-D4": 3.1}, "agreement": "The 3 methods agree in sign, and span 2.2, or 55% of ωB97M-V's value. They share the structures and the model of the water, whose errors aren't in that spread."}, {"model": "with no outer waters", "equation": "[Ce(H₂O)₈]³⁺ + H₂NSO₃⁻ ⇌ [Ce(H₂NSO₃)(H₂O)₈]²⁺", "known_error": "Against 553 binding constants that were measured, or follow from measured constants, ωB97M-V's values with no outer waters were 9.3 powers of ten off on average (185% of their mean size), with a mean error of +9.3. The other methods' average misses were: PBE0-D3(BJ) 10.0, r²SCAN-D4 10.1, LC-ωPBE-D3(BJ) 10.4, CCSD(T) 9.1 (on 188). Between like-charged cases that differ only in the ion or the ligand, the 2741 changes were off by 121% of their measured mean size, and 93% of the 1754 of a power of ten or more had the right sign. Within one oxidation state, the 2708 changes were off by 120% of their measured mean size, and 93% of the 1736 of a power of ten or more had the right sign. The check of ωB97M-V, whose marks were 2 powers of ten, 50% and 85%, was missed. For the 270 with a ligand that we class, like this one, as binding by one donor, the mean error was +6.9, with a standard deviation of 5.1. For the 51 with this case's charges, the mean error was +10.5, with a standard deviation of 5.4. For the 12 with this ion, the mean error was +8.8, with a standard deviation of 4.4. Too few have this ligand to give an error for those.", "log₁₀ K of binding": {"ωB97M-V": 1.6, "PBE0-D3(BJ)": 1.5, "r²SCAN-D4": 2.6, "LC-ωPBE-D3(BJ)": 0.8}, "agreement": "The 4 methods agree in sign, and span 1.8, or 112% of ωB97M-V's value. They share the structures and the model of the water, whose errors aren't in that spread.", "in_another_continuum": {"ωB97M-V in C-PCM": 9.2}}], "free_energy's_parts_kJ_per_mol": {"ωB97M-V energy in a vacuum": -1218.1, "ωB97M-V SMD solvation": 1142.2, "B3LYP-D4 nuclear motion, with spin and symmetry": 67.0, "total with no outer waters": -8.9, "ωB97M-V change to the model with outer waters": -14.1, "total with 12 outer waters": -23.0}, "species": [{"species": "[Ce(H₂O)₈]³⁺", "spin": "doublet", "spins_tried": ["doublet"], "ωB97M-V_⟨S²⟩": 0.75, "coordination_number": 8, "shape": "square antiprismatic", "bonds_to_the_centre": [{"donor": "H₂O", "B3LYP-D4_lengths_Å": [2.553, 2.557, 2.558, 2.562, 2.57, 2.571, 2.587, 2.587], "ωB97M-V_bond_orders": [0.32, 0.32, 0.32, 0.32, 0.31, 0.31, 0.3, 0.3]}], "ωB97M-V_charges_e": {"Ce": 1.59, "H₂O, on average": 0.18}, "ωB97M-V_spin_on_the_centre": 1.0, "most_positive_proton": {"on": "O", "ωB97M-V_charge_e": 0.432, "B3LYP-D4_bond_length_Å": 0.971}, "ωB97M-V_levels_eV": {"highest filled": -9.406, "lowest empty": 0.148}, "ωB97M-V_dipole_D": 0.64, "ωB97M-V_SMD_solvation_energy_kJ_per_mol": -1853.2, "B3LYP-D4_zero_point_energy_kJ_per_mol": 493.0, "symmetry_number": 8, "searched": {"relaxations by the learned potential": 528, "constitutions ranked by DFT": 22, "forms that DFT began to relax": 13}, "other_forms": [{"form": "[Ce(H₂O)₉]³⁺", "spin": "doublet", "shape": "tricapped trigonal prismatic", "donors": {"H₂O": 9}, "free_energy_above_it_with_no_outer_waters_kJ_per_mol": {"ωB97M-V": -2.5, "PBE0-D3(BJ)": 3.0, "r²SCAN-D4": -5.6, "LC-ωPBE-D3(BJ)": 4.5}}, {"form": "[Ce(H₂O)₇]³⁺", "spin": "doublet", "shape": "capped octahedral", "donors": {"H₂O": 7}, "free_energy_above_it_with_no_outer_waters_kJ_per_mol": {"ωB97M-V": 10.2, "PBE0-D3(BJ)": 6.1, "r²SCAN-D4": 14.4, "LC-ωPBE-D3(BJ)": 4.2}}], "forms_compared_with_outer_waters": {"about": "Each is from its own search, and as DFT left it. ", "forms": [{"form": "[Ce(H₂O)₈]³⁺", "spin": "doublet", "shape": "square antiprismatic", "donors": {"H₂O": 8}}, {"form": "[Ce(H₂O)₉]³⁺", "spin": "doublet", "shape": "capped square antiprismatic", "donors": {"H₂O": 9}}]}, "its_clusters_with_outer_waters": [{"hydrogen_bonds_given_to_the_outer_waters": 15, "hydrogen_bonds_taken_from_them": 6, "ωB97M-V_charge_on_them_e": 0.63, "B3LYP-D4_bonds_to_the_centre_Å": {"H₂O": [2.527, 2.54, 2.597, 2.598, 2.6, 2.601, 2.615, 2.618]}, "ωB97M-V_chemical_potential_less_that_with_no_outer_waters_kJ_per_mol": -4.1}, {"hydrogen_bonds_given_to_the_outer_waters": 15, "hydrogen_bonds_taken_from_them": 2, "ωB97M-V_charge_on_them_e": 0.85, "B3LYP-D4_bonds_to_the_centre_Å": {"H₂O": [2.527, 2.531, 2.538, 2.554, 2.568, 2.568, 2.625, 2.665]}, "ωB97M-V_chemical_potential_less_that_with_no_outer_waters_kJ_per_mol": -20.2}]}, {"species": "H₂NSO₃⁻", "spin": "singlet", "most_positive_proton": {"on": "N", "ωB97M-V_charge_e": 0.327, "B3LYP-D4_bond_length_Å": 1.023}, "ωB97M-V_most_negative_donor's_charge_e": -1.08, "ωB97M-V_levels_eV": {"highest filled": -9.889, "lowest empty": 1.047}, "ωB97M-V_dipole_D": 5.49, "ωB97M-V_SMD_solvation_energy_kJ_per_mol": -295.9, "B3LYP-D4_zero_point_energy_kJ_per_mol": 103.3, "symmetry_number": 1, "searched": {"relaxations by the learned potential": 176, "constitutions ranked by DFT": 1, "forms that DFT began to relax": 1}, "its_clusters_with_outer_waters": [{"hydrogen_bonds_given_to_the_outer_waters": 2, "hydrogen_bonds_taken_from_them": 6, "ωB97M-V_charge_on_them_e": -0.24, "ωB97M-V_chemical_potential_less_that_with_no_outer_waters_kJ_per_mol": 7.6}, {"hydrogen_bonds_given_to_the_outer_waters": 2, "hydrogen_bonds_taken_from_them": 6, "ωB97M-V_charge_on_them_e": -0.25, "ωB97M-V_chemical_potential_less_that_with_no_outer_waters_kJ_per_mol": 9.0}, {"hydrogen_bonds_given_to_the_outer_waters": 2, "hydrogen_bonds_taken_from_them": 7, "ωB97M-V_charge_on_them_e": -0.27, "ωB97M-V_chemical_potential_less_that_with_no_outer_waters_kJ_per_mol": 6.2}]}, {"species": "[Ce(H₂NSO₃)(H₂O)₈]²⁺", "spin": "doublet", "spins_tried": ["doublet"], "ωB97M-V_⟨S²⟩": 0.75, "coordination_number": 9, "shape": "tricapped trigonal prismatic", "bonds_to_the_centre": [{"donor": "sulfuryl O of H₂NSO₃", "B3LYP-D4_lengths_Å": [2.565], "ωB97M-V_bond_orders": [0.33]}, {"donor": "H₂O", "B3LYP-D4_lengths_Å": [2.572, 2.595, 2.603, 2.607, 2.61, 2.612, 2.621, 2.622], "ωB97M-V_bond_orders": [0.32, 0.3, 0.29, 0.29, 0.29, 0.28, 0.28, 0.28]}], "ωB97M-V_charges_e": {"Ce": 1.48, "H₂NSO₃": -0.66, "H₂O, on average": 0.15}, "ωB97M-V_spin_on_the_centre": 1.01, "most_positive_proton": {"on": "O", "ωB97M-V_charge_e": 0.428, "B3LYP-D4_bond_length_Å": 0.97}, "ωB97M-V_levels_eV": {"highest filled": -9.237, "lowest empty": 0.229}, "ωB97M-V_dipole_D": 21.13, "ωB97M-V_SMD_solvation_energy_kJ_per_mol": -1006.9, "B3LYP-D4_zero_point_energy_kJ_per_mol": 612.0, "symmetry_number": 1, "searched": {"relaxations by the learned potential": 840, "constitutions ranked by DFT": 87, "forms that DFT began to relax": 26}, "other_forms": [{"form": "[Ce(H₂NSO₃)(H₂O)₇]²⁺", "spin": "doublet", "shape": "dodecahedral", "donors": {"sulfuryl O of H₂NSO₃": 1, "H₂O": 7}, "free_energy_above_it_with_no_outer_waters_kJ_per_mol": {"ωB97M-V": 1.1, "PBE0-D3(BJ)": -3.8, "r²SCAN-D4": 2.0, "LC-ωPBE-D3(BJ)": -4.9}}, {"form": "[Ce(H₂NSO₃)(H₂O)₇]²⁺", "spin": "doublet", "shape": "tricapped trigonal prismatic", "donors": {"amide N of H₂NSO₃": 1, "sulfuryl O of H₂NSO₃": 1, "H₂O": 7}, "free_energy_above_it_with_no_outer_waters_kJ_per_mol": {"ωB97M-V": 6.3, "PBE0-D3(BJ)": 7.1, "r²SCAN-D4": 9.2, "LC-ωPBE-D3(BJ)": 2.4}}], "B3LYP-D4_harmonic_wavenumbers_cm⁻¹": "58i 24 42 54 63 72 76 87 92 94 102 106 112 116 122 126 128 138 141 144 150 168 174 178 193 202 204 210 221 231 239 244 263 278 280 282 311 316 326 334 345 386 398 406 408 422 424 424 454 467 473 522 539 555 567 731 754 815 907 1031 1086 1166 1213 1542 1558 1560 1562 1568 1571 1584 1592 1596 3318 3464 3481 3553 3754 3755 3757 3758 3760 3760 3802 3803 3831 3834 3838 3839 3840 3842", "B3LYP-D4_atoms_Å": "Ce 0.000 0.000 0.000; O -1.586 0.069 2.014; S -2.978 0.488 2.267; N -3.869 -0.555 1.305; O -3.356 0.328 3.659; O -3.269 1.809 1.712; H -3.822 -1.511 1.671; H -4.850 -0.262 1.275; O -1.300 2.256 -0.181; O -0.748 -2.429 0.646; O 0.000 0.929 -2.451; O -2.297 -0.514 -1.037; O 0.989 -1.794 -1.612; O 0.993 1.620 1.793; O 1.703 -1.224 1.529; O 2.355 0.836 -0.729; H -0.741 3.011 0.061; H -2.046 2.268 0.462; H -1.461 -2.743 0.067; H -1.145 -2.399 1.531; H -0.224 0.269 -3.127; H -0.666 1.629 -2.547; H -2.987 -0.562 -0.327; H -2.598 0.172 -1.653; H 1.287 -1.489 -2.483; H 0.416 -2.557 -1.789; H 0.304 2.020 2.347; H 1.490 2.367 1.423; H 2.059 -2.062 1.193; H 2.475 -0.702 1.796; H 3.099 0.367 -0.320; H 2.503 0.773 -1.686", "forms_compared_with_outer_waters": {"about": "Each is from its own search, and as DFT left it. Their free energies are by ωB97M-V and the learned potential's vibrations, and are unsure by about 10 kJ/mol. ", "forms": [{"form": "[Ce(H₂NSO₃)(H₂O)₈]²⁺", "spin": "doublet", "shape": "tricapped trigonal prismatic", "donors": {"sulfuryl O of H₂NSO₃": 1, "H₂O": 8}, "free_energy_kJ_per_mol": 0}, {"form": "[Ce(H₂NSO₃)(H₂O)₇]²⁺", "spin": "doublet", "shape": "dodecahedral", "donors": {"sulfuryl O of H₂NSO₃": 1, "H₂O": 7}, "free_energy_kJ_per_mol": 26}]}, "its_clusters_with_outer_waters": [{"hydrogen_bonds_given_to_the_outer_waters": 15, "hydrogen_bonds_taken_from_them": 6, "ωB97M-V_charge_on_them_e": 0.57, "B3LYP-D4_bonds_to_the_centre_Å": {"sulfuryl O of H₂NSO₃": [2.587], "H₂O": [2.574, 2.585, 2.594, 2.595, 2.6, 2.626, 2.647, 2.672]}, "ωB97M-V_chemical_potential_less_that_with_no_outer_waters_kJ_per_mol": -18.7}], "the_first_cluster's_B3LYP-D4_atoms_Å": "Ce 0.000 0.000 0.000; O -1.637 0.451 1.951; S -2.939 1.086 2.187; N -3.985 0.159 1.290; O -3.311 1.057 3.598; O -3.025 2.430 1.606; H -4.013 -0.798 1.678; H -4.923 0.567 1.273; O -1.186 2.312 -0.506; O -1.120 -2.205 0.784; O 0.129 0.643 -2.511; O -2.419 -0.394 -1.064; O 0.849 -2.103 -1.324; O 0.948 1.705 1.680; O 1.492 -1.173 1.755; O 2.439 0.533 -0.725; H -0.575 3.098 -0.490; H -1.863 2.498 0.177; H -0.511 -2.941 0.971; H -1.866 -2.282 1.427; H 0.550 0.187 -3.270; H -0.706 1.015 -2.859; H -3.086 -0.264 -0.349; H -2.618 0.295 -1.735; H 1.602 -1.895 -1.923; H 0.075 -2.360 -1.886; H 0.384 2.469 1.931; H 1.871 2.032 1.744; H 1.585 -2.130 1.555; H 2.403 -0.807 1.778; H 3.072 0.310 -0.002; H 2.712 -0.015 -1.498; O -3.253 -2.444 2.471; H -3.061 -2.193 3.409; H -3.670 -3.318 2.507; O 3.547 2.738 1.787; H 3.474 3.116 0.879; H 3.775 3.468 2.382; O 2.969 -1.181 -2.796; H 3.794 -1.646 -3.000; H 2.540 -0.958 -3.655; O -2.415 1.741 -2.818; H -2.988 2.338 -3.321; H -2.092 2.235 -2.027; O 0.427 4.463 -0.295; H 0.278 4.475 0.671; H 1.326 4.085 -0.432; O -0.615 3.925 2.306; H -0.575 4.286 3.205; H -1.530 3.603 2.190; O -2.750 -1.357 4.930; H -1.814 -1.389 5.182; H -2.889 -0.450 4.582; O 2.868 3.242 -0.798; H 2.716 2.273 -0.925; H 3.429 3.529 -1.534; O 3.958 0.076 1.512; H 4.010 1.032 1.750; H 4.865 -0.264 1.510; O 1.297 -0.471 -4.808; H 0.834 -1.187 -5.272; H 1.510 0.183 -5.493; O 1.269 -3.743 0.782; H 1.803 -4.548 0.722; H 1.251 -3.337 -0.119; O -1.546 -2.612 -2.510; H -1.977 -1.877 -2.015; H -1.652 -2.380 -3.445"}], "run_times": ["a search by a learned potential (OrbMol-v2, with a cheap continuum), with single points by B3LYP-D4 in C-PCM water in PySCF, 3 runs (3 to 31 atoms): 18 to 640 s each on 8 vCPUs (AMD EPYC).", "relaxation of the likeliest forms by B3LYP-D4 in C-PCM water, in PySCF, 7 runs (28 to 32 atoms): 551 to 6,508 s each on 16 vCPUs (AMD EPYC, Intel Xeon).", "a search by a learned potential (OrbMol-v2, with a cheap continuum), with single points and forces by B3LYP-D4 in C-PCM water in PySCF (31 atoms): 680 s on 8 vCPUs (AMD EPYC).", "a search by a learned potential (OrbMol-v2, with a cheap continuum and a closed-shell stand-in for the centre), with single points by B3LYP-D4 in C-PCM water in PySCF (28 atoms): 506 s on 8 vCPUs (AMD EPYC).", "a search by a learned potential (OrbMol-v2, with a cheap continuum and a closed-shell stand-in for the centre), with single points and forces by B3LYP-D4 in C-PCM water in PySCF (28 atoms): 740 s on 8 vCPUs (AMD EPYC).", "relaxation of the likeliest forms by B3LYP-D4 in C-PCM water, in PySCF (19 atoms): 372 s on 8 vCPUs (AMD EPYC).", "relaxation of the likeliest forms by B3LYP-D4 in C-PCM water, in PySCF, 2 runs (3 to 7 atoms): 17 to 68 s each on 4 vCPUs (AMD EPYC).", "vibrations by B3LYP-D4 in C-PCM water, in PySCF, 2 runs (3 to 7 atoms): 5 to 59 s each on 4 vCPUs (AMD EPYC).", "def2-TZVPD single points in PySCF, in four functionals in SMD water, and in ωB97M-V also in C-PCM and a vacuum, 5 runs (3 to 25 atoms): 11 to 1,155 s each on 4 vCPUs (AMD EPYC, Intel Xeon).", "def2-TZVPD single points in PySCF, in four functionals in SMD water, and in ωB97M-V also in C-PCM and a vacuum, 13 runs (26 to 32 atoms): 748 to 2,332 s each on 8 vCPUs (AMD EPYC, Intel Xeon).", "vibrations by B3LYP-D4 in C-PCM water, in PySCF, 6 runs (28 to 32 atoms): 1,016 to 1,626 s each on 32 vCPUs (AMD EPYC, Intel Xeon).", "vibrations by B3LYP-D4 in C-PCM water, in PySCF, 2 runs (22 to 25 atoms): 736 to 1,107 s each on 16 vCPUs (AMD EPYC).", "a search of outer waters by a learned potential (OrbMol-v2, with a cheap continuum), 9 runs (43 to 68 atoms): 357 to 1,940 s each on 32 vCPUs (AMD EPYC, Intel Xeon).", "relaxation with outer waters by B3LYP-D4 in C-PCM water, in PySCF, 12 runs (61 to 68 atoms): 1,302 to 4,017 s each on 32 vCPUs (AMD EPYC, Intel Xeon).", "a search of outer waters by a learned potential (OrbMol-v2, with a cheap continuum), with a closed-shell stand-in for the centre, 6 runs (61 to 68 atoms): 1,698 to 2,841 s each on 32 vCPUs (AMD EPYC).", "def2-TZVPD single points in PySCF, in three functionals in SMD water, 5 runs (61 to 65 atoms): 1,321 to 2,012 s each on 32 vCPUs (AMD EPYC, Intel Xeon).", "vibrations with outer waters by B3LYP-D4 in C-PCM water, in PySCF, 21 runs (43 to 68 atoms): 1,380 to 5,515 s each on 32 vCPUs (AMD EPYC, Intel Xeon).", "relaxation with outer waters by B3LYP-D4 in C-PCM water, in PySCF, 3 runs (43 atoms): 400 to 850 s each on 16 vCPUs (AMD EPYC, Intel Xeon).", "def2-TZVPD single points in PySCF, in three functionals in SMD water, 3 runs (43 atoms): 456 to 806 s each on 16 vCPUs (AMD EPYC).", "a search by a learned potential (OrbMol-v2, with a cheap continuum), with single points by B3LYP-D4 in C-PCM water in PySCF (32 atoms): 1,111 s on 16 vCPUs (AMD EPYC).", "a search by a learned potential (OrbMol-v2, with a cheap continuum), with single points and forces by B3LYP-D4 in C-PCM water in PySCF (32 atoms): 2,438 s on 16 vCPUs (Intel Xeon).", "a search by a learned potential (OrbMol-v2, with a cheap continuum and a closed-shell stand-in for the centre), with single points by B3LYP-D4 in C-PCM water in PySCF (32 atoms): 1,336 s on 16 vCPUs (AMD EPYC).", "a search by a learned potential (OrbMol-v2, with a cheap continuum and a closed-shell stand-in for the centre), with single points and forces by B3LYP-D4 in C-PCM water in PySCF (32 atoms): 3,713 s on 16 vCPUs (AMD EPYC).", "def2-TZVPD single points in PySCF, in three functionals in SMD water (68 atoms): 1,458 s on 60 vCPUs (Intel Xeon)."]}